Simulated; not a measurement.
{"formula": "W", "space_group": "Im-3m", "property": "a first look at the mean thermal expansion and, from orthorhombic up, each axis's", "method": {"name": "quasi-harmonic phonons in a learned potential, starting from the crystal as relaxed in r²SCAN", "program": "the learned potential PET-MAD", "settings": {"potential": "PET-MAD"}, "run_in": "PET-MAD", "by_quantity": ["bulk modulus: PET-MAD, Reuss's bound at 300 K, on a structure that the potential relaxed and DFT didn't", "Grüneisen parameter, linear thermal expansion: PET-MAD, quasi-harmonic to first order, on a structure that the potential relaxed and DFT didn't, at 300 K", "heat capacity: PET-MAD, quasi-harmonic to first order, at constant pressure, on a structure that the potential relaxed and DFT didn't, at 300 K", "mean linear thermal expansion: PET-MAD, quasi-harmonic to first order, on a structure that the potential relaxed and DFT didn't"], "in_general": "The potential, not DFT, relaxes the crystal, whose phonons are calculated with it pulled and pushed. Grüneisen's relation gives the expansion, at the volume of 0 K. A potential's phonons can change erratically with strain. Which axis expands most is often wrong. The potential gives the forces and stresses. Our own scripts relax the crystal and take its compliance and force constants by finite differences, phonopy interpolates those, and the scripts sum over the modes.", "caveats": ["This first-order formula was chosen here over the full quasi-harmonic one because it matched measured expansions better, and this crystal may have been among those compared."]}, "structure": {"cell": {"a": 3.169}, "sites": [["W", "2a", 0, 0, 0]], "relaxed_in": "r²SCAN", "starting_structure": "a measured one from the Crystallography Open Database"}, "values": {"mean_linear_thermal_expansion_at_300_K_by_a_learned_potential_in_10⁻⁶/K": 5.7, "mean_linear_thermal_expansion_from_300_to_1000_K_by_a_learned_potential_in_10⁻⁶/K": 5.9, "mean_Grüneisen_parameter_at_300_K_by_a_learned_potential": 1.62, "thermal_pressure_coefficient_at_300_K_by_a_learned_potential_in_MPa/K": 4.03, "Reuss_bulk_modulus_at_300_K_by_a_learned_potential_in_GPa": "231.7 (and 235.4 at 0 K without vibrations)", "heat_capacity_at_constant_pressure_at_300_K_by_a_learned_potential_in_J/(K·mol_of_atoms)": 24.0, "thermal_expansion_along_a_at_300_K_by_a_learned_potential_in_10⁻⁶/K": 5.7, "thermal_expansion_along_b_at_300_K_by_a_learned_potential_in_10⁻⁶/K": 5.7, "thermal_expansion_along_c_at_300_K_by_a_learned_potential_in_10⁻⁶/K": 5.7}, "notes_on_the_results": {"notes": ["Thermal expansion, quasi-harmonic to first order, in the learned potential PET-MAD, which learned r²SCAN. The potential itself relaxed the crystal, to 15.94 Å³ per atom, and every value here is for that structure, which DFT didn't relax. The phonons are on a dense mesh, with the crystal pulled and pushed a little. It leaves out electrons, spins, defects, melting and other changes of phase, and any anharmonicity beyond the modes' shift with strain.", "At 300 K the mean linear coefficient is 5.7 × 10⁻⁶/K. The mean coefficient is 4.1 at 100 K, 5.4 at 200 K, 5.9 at 400 K, 5.9 at 500 K, 6.0 at 700 K, 6.0 at 1000 K and 6.0 at 1300 K, and averages 5.9 from 300 to 1000 K. The modes and the stiffness are kept as at 0 K, so a real crystal's coefficient usually rises further when hot.", "At 300 K the coefficient is the mean Grüneisen parameter, 1.62, times the heat capacity, 2.48 J/(K cm³), over three times the bulk modulus, 234.1 GPa by Reuss's bound, all at the volume that zero-point motion gives at 0 K. The first two multiply to the thermal pressure coefficient, by which the pressure rises at fixed volume: 4.03 MPa/K.", "The lowest third of the modes, at 113 cm⁻¹ on average, have a Grüneisen parameter of 1.55, and add 1.9 × 10⁻⁶/K to the mean coefficient. For the middle third (153 cm⁻¹) those are 1.54 and 1.8, and for the highest (186 cm⁻¹) 1.79 and 2.1.", "Zero-point motion changes the static crystal's volume by +0.20%, and warming to 300 K by a further +0.37%. That takes the bulk modulus from the static crystal's 235.4 GPa to 231.7. The heat capacity at 300 K is 23.8 J/(K·mol of atoms) at constant volume, and 24.0 at constant pressure."]}, "run_times": {"this_calculation": ["The learned potential PET-MAD, relaxation (1 atom): 17 s on 4 vCPUs (AMD EPYC).", "The learned potential PET-MAD, relaxation, and quasi-harmonic phonons in supercells (1-atom unit cell): 34 s on 4 vCPUs (AMD EPYC).", "Together these used 3.4 vCPU-minutes."]}}